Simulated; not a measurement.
{"formula": "C8H28AgBiBr8N4", "space_group": "P-1", "property": "orbital make-up of the electronic states", "method": {"name": "r²SCAN+rVV10, with Löwdin's projections of the states", "program": "our DFT code", "known_error": "In our tests on 61 crystals, our DFT code and VASP agreed within 0.05 eV on a centre and 1 point on a share nine times in ten, but another choice of orbitals often changes a share by 10 to 60% of itself, and typically moves a centre by 0.1 eV, or by 0.3 for an early metal's d and 0.7 for a metal's p."}, "notes": ["Our DFT code projects the states on free atoms' orbitals, made orthogonal by Löwdin's method, and our own script averages over energy, so counts and shares are approximate.", "A shell's centre is the mean energy of the middle 80% of its filled states, over all its element's atoms, and its marks are the means around their 10% and 90% points. Its count includes its share of the bonds, so a formally empty shell has one too.", "What a shell has below the lowest energy that is counted, as in the 2s bands of N, O and F, is left out, so its count can be short.", "Energies are from the valence-band top, and states are counted down to −12 eV, or −17 for Bi 6s. A shell may have gaps between its marks, so its centre is a mean and needn't be a level. Weight in a distant band can pull a mark far out, and the centre too.", "The shares of the highest filled and the lowest empty state are means over any states that are degenerate with them. Those within 0.3 eV can differ, since a flatter band nearby can outweigh that state.", "The rest of the states lies in shells that aren't named, such as most elements' outer s, or in no orbital, as between the atoms. Most metals' empty p shells aren't projected on, so their neighbours' counts and shares take in part of that weight.", "These states are calculated without spin–orbit coupling, which would split Bi 6p and Br 4p.", "The remaining notes are on the crystal's structure and ground state.", "r²SCAN+rVV10 puts Cu's and Ag's filled d levels too high, so such a compound's gap is typically 0.6 to 1.1 eV too narrow, and can close.", "With spin–orbit coupling a gap in r²SCAN+rVV10 is usually too narrow, so it needn't be nearer the real one than the gap without."], "structure": {"cell": {"a": 8.048, "b": 8.089, "c": 9.633, "alpha": 101.28, "beta": 92.05, "gamma": 90.79}, "sites": [["Ag", "1a", 0, 0, 0], ["Bi", "1e", 0.5, 0.5, 0], ["C", "2i", 0.0831, 0.3512, 0.6227], ["C", "2i", 0.0811, 0.4947, 0.5424], ["C", "2i", 0.4146, 0.8695, 0.6335], ["C", "2i", 0.4194, 0.999, 0.5394], ["N", "2i", 0.0233, 0.6172, 0.2508], ["N", "2i", 0.4669, 0.0863, 0.2411], ["H", "2i", 0.0303, 0.7246, 0.2087], ["H", "2i", 0.0388, 0.2328, 0.5561], ["H", "2i", 0.0276, 0.4795, 0.8253], ["H", "2i", 0.1073, 0.6145, 0.616], ["H", "2i", 0.1441, 0.5871, 0.2743], ["H", "2i", 0.1855, 0.4736, 0.4718], ["H", "2i", 0.2081, 0.3335, 0.6638], ["H", "2i", 0.2915, 0.8619, 0.6761], ["H", "2i", 0.3126, 0.9697, 0.4646], ["H", "2i", 0.3439, 0.0703, 0.2664], ["H", "2i", 0.3984, 0.1245, 0.6026], ["H", "2i", 0.4475, 0.7447, 0.5768], ["H", "2i", 0.4664, 0.1795, 0.1828], ["H", "2i", 0.4959, 0.0221, 0.8245], ["Br", "2i", 0.0618, 0.0457, 0.2758], ["Br", "2i", 0.2213, 0.7007, 0.9511], ["Br", "2i", 0.2902, 0.2057, 0.945], ["Br", "2i", 0.4345, 0.5395, 0.2949]], "relaxed_in": "r²SCAN+rVV10", "starting_structure": "a calculated one from the Open Quantum Materials Database"}, "values": {"filled_shells": {"Ag 4d": {"electrons_per_atom": 9.9, "centre_eV": -2.42, "lower_mark_eV": -3.5, "upper_mark_eV": -0.9}, "Bi 6s": {"electrons_per_atom": 2.0, "centre_eV": -10.22, "lower_mark_eV": -13.7, "upper_mark_eV": -3.4}, "Bi 6p": {"electrons_per_atom": 1.7, "centre_eV": -4.04, "lower_mark_eV": -4.5, "upper_mark_eV": -2.4}, "C 2p": {"electrons_per_atom": 2.9, "centre_eV": -5.76, "lower_mark_eV": -9.2, "upper_mark_eV": -3.7}, "N 2p": {"electrons_per_atom": 3.7, "centre_eV": -8.83, "lower_mark_eV": -9.9, "upper_mark_eV": -5.6}, "H 1s": {"electrons_per_atom": 0.6, "centre_eV": -6.66, "lower_mark_eV": -10.0, "upper_mark_eV": -3.8}, "Br 4p": {"electrons_per_atom": 5.6, "centre_eV": -2.24, "lower_mark_eV": -3.9, "upper_mark_eV": -1.3}}, "shares_within_0.3_eV_of_the_valence_band_top_percent": {"Br 4p": 57, "Ag 4d": 34, "Bi 6s": 2, "Bi 6p": 1, "C 2p": 1, "the rest": 4}, "shares_within_0.3_eV_of_the_conduction_band_bottom_percent": {"Bi 6p": 53, "Br 4p": 25, "Ag 4d": 1, "H 1s": 1, "the rest": 18}, "shares_of_the_highest_filled_state_percent": {"Br 4p": 61, "Ag 4d": 33, "Bi 6s": 3, "the rest": 2}, "shares_of_the_lowest_empty_state_percent": {"Bi 6p": 44, "Br 4p": 23, "Ag 4d": 3, "H 1s": 1, "C 2p": 1, "the rest": 28}}, "ground_state": {"method": "r²SCAN+rVV10", "program": "our DFT code", "energy_above_hull_meV_per_atom": 43, "magnetic_order": "none"}, "run_times": {"this_property": ["Our DFT code, r²SCAN+rVV10 single point with density of states (50 atoms, 36 k-points, 294-point k-mesh for the density of states): 2.2 min on 16 vCPUs (Intel Xeon)."]}}